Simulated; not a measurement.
{"formula": "CuGaS2", "space_group": "I-42d", "property": "the elastic constants, and the bulk, shear and Young's moduli", "method": {"name": "small strains, starting from the crystal as relaxed in vdW-DF2", "program": "VASP 6.6.1", "run_in": "vdW-DF2", "as_run": ["VASP strained the relaxed crystal, in vdW-DF2."], "in_general": "The cell is strained slightly along each independent direction, its atoms are relaxed, and the elastic constants are read from the stresses, in the ground state's own method and magnetic order. The moduli are Hill's means for a dense polycrystal at 0 K. They say how a perfect crystal gives at first, and nothing of when it yields or breaks. Our DFT code, VASP or ABINIT gives the forces and stresses, and our own scripts fit the constants to them. Outside our DFT code they also relax the atoms, and they correct VASP's stress for its cutoff."}, "notes": ["VASP strained the relaxed crystal, in vdW-DF2."], "structure": {"cell": {"a": 5.536, "c": 10.921}, "sites": [["Cu", "4a", 0, 0, 0], ["Ga", "4b", 0, 0, 0.5], ["S", "8d", 0.252, 0.25, 0.125]], "relaxed_in": "vdW-DF2", "starting_structure": "a measured one from the Crystallography Open Database"}, "values": {"bulk_modulus_in_GPa": 59, "shear_modulus_in_GPa": 31, "Young's_modulus_in_GPa": 78}, "notes_on_the_results": {"notes": ["Elastic constants in GPa (atoms relaxed under strains of about 1%, x along a and y in the plane of a and b): C₁₁ = 84.3, C₁₂ = 45.7, C₁₃ = 46.6, C₃₃ = 85.4, C₄₄ = 42.0, C₆₆ = 42.2.", "A polycrystal, by Hill's mean: bulk modulus 59.1 GPa, shear modulus 30.7 GPa, Young's modulus 78.5 GPa, Poisson's ratio 0.28."]}, "run_times": {"this_calculation": ["The learned potential PET-OMat, finite-difference Hessian to precondition DFT's relaxation, 4 runs (8 atoms): 9 to 10 s each on 4 vCPUs (AMD EPYC), summing to 37 s.", "VASP, vdW-DF2 relaxation in a fixed cell for the elastic constants, 4 runs (8 atoms, 12×12×12 k-mesh): from 7.0 min (2 steps) to 36 min (3 steps) on 16 vCPUs, summing to 89 min.", "Together these used 24 vCPU-hours."]}}